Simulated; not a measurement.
{"formula": "Zr5Co2Au2", "space_group": "Cmce", "property": "relaxed structure and formation energy", "method": {"name": "r²SCAN", "program": "our DFT code", "known_error": "On alloys and other crystals with few anions or none in our tests, it missed measured formation enthalpies by 0.05 eV per atom and volumes by 1.5% on average. Its competing phases and elements may have used any of our builds. Put on one zero, their energies agreed within 0.13 meV per atom in nine of ten, but about one magnetic run in fifty ended in another state."}, "notes": ["A learned potential took the relaxation's first steps, and DFT finished it. No distortion of lower symmetry was looked for, except any that an order of spins or orbitals brings, so the crystal may be unstable against one.", "The values with spin–orbit coupling rest on a further run, with no atom moved. All the others leave it out. In our tests on six compounds, our DFT code and VASP differed by 0.01 eV per atom on average in the coupling's effect on the formation energy.", "The hull is built from a list of measured and predicted phases of these elements, in the same method. Most of those were relaxed by a learned potential and then loosely by DFT, which in a few left the potential's cell as it was.", "In our tests the cohesive energies of 22 transition metals missed by 0.4 eV per atom on average, and a compound carries its elements' errors in proportion.", "The states at the Fermi level are averaged over about 0.1 eV.", "A label such as Zr1 counts that element's sites, in the structure's order.", "The formation energy is relative to ω-Zr (lower in r²SCAN than its usual form), ferromagnetic fcc Co (lower in r²SCAN than its usual form) and fcc Au.", "Our list of phases has no other structure of this formula, so none was compared.", "r²SCAN puts the magnetic metals Cr, Fe and Co too low in energy beside many of their compounds, so one that has been made can seem unstable, most of all where that element is among its competing phases. In our tests, the formation energies of CoSb, Co₂P, Zr₂Co, HfCo₂, FeGe, FeSi and Cr₃Si lay about 0.1 to 0.2 eV per atom above measured ones, but those of Pt's alloys with Cr or Fe (CrPt₃, FePt, FePt₃ and Fe₃Pt) lay about as far below."], "values": {"formation_energy_eV_per_atom": -0.329, "energy_above_hull_meV_per_atom": 96, "cohesive_energy_eV_per_atom": 5.3, "band_gap_eV": 0.0, "states_at_fermi_level_per_eV_per_atom": 0.87, "unenhanced_sommerfeld_coefficient_mJ_per_K2_per_mol_of_atoms": 2.04, "density_g_per_cm3": 9.34, "volume_Å3_per_atom": 19.12, "magnetic_order": "none", "formation_energy_with_spin_orbit_eV_per_atom": -0.348, "band_gap_with_spin_orbit_eV": 0.0, "states_at_fermi_level_with_spin_orbit_per_eV_per_atom": 0.86, "dimensions_of_bonding": 3, "is_polar": false, "nearest_neighbours_Å": {"Co–Co": 2.56, "Zr–Co": 2.62, "Zr–Au": 2.83}, "neighbours": {"Zr1": "4 Co (2 at 2.62 and 2 at 2.69 Å), 8 Zr (4 at 3.10 and 4 at 3.15 Å) and 2 Au at 3.23 Å", "Zr2": "3 Co (1 at 2.63, 1 at 2.70 and 1 at 2.92 Å), 3 Au (1 at 2.83, 1 at 2.89 and 1 at 2.91 Å) and 8 Zr at 3.10 to 3.72 Å", "Co": "1 Co at 2.56 Å and 8 Zr at 2.62 to 2.92 Å", "Au": "7 Zr at 2.83 to 3.23 Å and 2 Au at 3.40 Å"}, "lowest_mixture_of_other_formulas": [{"formula": "ZrCo", "space_group": "Pm-3m", "share_of_atoms": 0.444, "formation_energy_eV_per_atom": -0.318, "structure_is_from": "the Materials Project"}, {"formula": "Zr2Au", "space_group": "I4/mmm", "share_of_atoms": 0.333, "formation_energy_eV_per_atom": -0.452, "structure_is_from": "the Materials Project"}, {"formula": "ZrAu", "space_group": "P4/nmm", "share_of_atoms": 0.222, "formation_energy_eV_per_atom": -0.599, "structure_is_by_analogy": true}], "energy_above_that_mixture_meV_per_atom": 96}, "structure": {"cell": {"a": 14.953, "b": 6.501, "c": 7.081}, "sites": [["Zr", "4a", 0, 0, 0], ["Zr", "16g", 0.1244, 0.1708, 0.3233], ["Co", "8f", 0, 0.1269, 0.6381], ["Au", "8d", 0.2163, 0, 0]], "relaxed_in": "r²SCAN", "before_relaxation": {"source": "a calculated one from the Alexandria database", "space_group": "Cmce", "cell": {"a": 14.648, "b": 6.397, "c": 7.486}, "sites": [["Zr", "4a", 0, 0, 0], ["Zr", "16g", 0.1223, 0.1666, 0.3184], ["Co", "8f", 0, 0.1265, 0.6222], ["Au", "8d", 0.2156, 0, 0]]}}, "notes_on_the_results": {"notes": ["No lower state came from starting with parallel or opposed spins."]}, "run_times": {"relaxation_and_ground_state": ["The learned potential PET-OMat, first guess at the structure, which DFT may not use (18 atoms): 8 s on 4 vCPUs (AMD EPYC).", "Our DFT code, r²SCAN single point, 3 runs (18 atoms): from 24 s (96 k-points, light settings) to 59 s (36 k-points, spin-polarised) on 4 vCPUs (Intel Xeon), summing to 2.0 min.", "Our DFT code, r²SCAN single point, 9 runs: from 7 s (18 atoms, 96 k-points, spin-polarised, light settings) to 2.5 min (36 atoms, 72 k-points, spin-polarised, light settings) on 16 vCPUs, summing to 6.3 min.", "Our DFT code, r²SCAN relaxation (18 atoms, 120 k-points, 8 steps): 47 s on 16 vCPUs (Intel Xeon).", "Our DFT code, r²SCAN single point with band energies (18 atoms, 144 k-points, bands at 127 k-points): 38 s on 16 vCPUs (Intel Xeon).", "Our DFT code, r²SCAN single point with density of states (18 atoms, 48 k-points, 384-point k-mesh for the density of states): 20 s on 16 vCPUs (Intel Xeon).", "Our DFT code, r²SCAN+SOC single point with density of states (18 atoms, 48 k-points, 384-point k-mesh for the density of states): 81 s on 16 vCPUs (Intel Xeon).", "Together these used 2.6 vCPU-hours."]}}